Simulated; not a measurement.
{"formula": "Mn3Ge5", "space_group": "P-4n2", "property": "relaxed structure and formation energy", "method": {"name": "r²SCAN", "program": "dft", "known_error": "On magnetic metals in our tests, it missed measured formation enthalpies by 0.08 eV per atom and volumes by 2% on average. Its competing phases and elements may have used any of our builds. Put on one zero, their energies agreed within 0.13 meV per atom in nine of ten, but about one magnetic run in fifty ended in another state."}, "notes": ["A learned potential took the relaxation's first steps, and DFT finished it. No distortion of lower symmetry was looked for, except any that an order of spins or orbitals brings, so the crystal may be unstable against one.", "The hull is built from a list of measured and predicted phases of these elements, in the same method. Most of those were relaxed by a learned potential and then loosely by DFT, which in a few left the potential's cell as it was.", "In our tests the cohesive energies of 22 transition metals missed by 0.4 eV per atom on average, and a compound carries its elements' errors in proportion.", "The states at the Fermi level are averaged over about 0.1 eV.", "A label such as Mn1 counts that element's sites, in the structure's order.", "The formation energy is relative to antiferromagnetic δ-Mn (lower in r²SCAN than its usual form) and diamond Ge.", "Our list of phases has no other structure of this formula, so none was compared.", "The relaxed crystal is itself among the listed phases, one from the Materials Project.", "r²SCAN can give a metal moments that are too large, or that the real one lacks, and can choose the wrong order."], "values": {"formation_energy_eV_per_atom": 0.035, "energy_above_hull_meV_per_atom": 151, "cohesive_energy_eV_per_atom": 3.6, "band_gap_eV": 0.0, "states_at_fermi_level_per_eV_per_atom": 0.56, "unenhanced_sommerfeld_coefficient_mJ_per_K2_per_mol_of_atoms": 1.33, "density_g_per_cm3": 7.28, "volume_Å3_per_atom": 15.05, "magnetic_order": "ferrimagnetic", "kind_of_order_is_decided_in_this_method": true, "net_moment_μB_per_formula_unit": 0.04, "dimensions_of_bonding": 3, "is_polar": false, "nearest_neighbours_Å": {"Mn–Ge": 2.44}, "neighbours": {"Mn1": "8 Ge (4 at 2.49 and 4 at 2.60 Å) [distorted triangular dodecahedron]", "Mn2": "6 Ge (4 at 2.46 and 2 at 2.68 Å)", "Mn3": "8 Ge (6 at 2.44 to 2.65 and 2 at 2.98 Å)", "Mn4": "8 Ge at 2.45 to 2.74 Å", "Ge1": "5 Mn (2 at 2.44, 1 at 2.68 and 2 at 2.74 Å) and 3 Ge (2 at 2.76 and 1 at 2.88 Å)", "Ge2": "4 Mn (2 at 2.49, 1 at 2.53 and 1 at 2.56 Å) and 6 Ge at 2.82 to 3.09 Å", "Ge3": "5 Mn (4 at 2.45 to 2.65 and 1 at 2.98 Å) and 6 Ge at 2.76 to 3.09 Å"}, "shortest_distances_of_other_pairs_Å": {"Mn–Mn": 3.13}, "lowest_mixture_of_other_formulas": [{"formula": "Mn5Ge3", "space_group": "P6_3/mcm", "share_of_atoms": 0.6, "formation_energy_eV_per_atom": -0.193, "structure_is_from": "the Materials Project"}, {"formula": "Ge", "share_of_atoms": 0.4}], "energy_above_that_mixture_meV_per_atom": 151}, "structure": {"cell": {"a": 5.827, "c": 14.184}, "sites": [["Mn", "2a", 0, 0, 0], ["Mn", "2c", 0, 0.5, 0.25], ["Mn", "4e", 0, 0, 0.3316], ["Mn", "4h", 0, 0.5, 0.5858], ["Ge", "4f", 0.3252, 0.1748, 0.25], ["Ge", "8i", 0.1625, 0.2683, 0.4503], ["Ge", "8i", 0.163, 0.8028, 0.1499]], "relaxed_in": "r²SCAN", "before_relaxation": {"source": "a calculated one from the Materials Project", "space_group": "P-4n2", "cell": {"a": 5.704, "c": 13.829}, "sites": [["Mn", "2a", 0, 0, 0], ["Mn", "2c", 0, 0.5, 0.25], ["Mn", "4e", 0, 0, 0.3278], ["Mn", "4h", 0, 0.5, 0.587], ["Ge", "4f", 0.3288, 0.1712, 0.25], ["Ge", "8i", 0.1567, 0.2668, 0.4497], ["Ge", "8i", 0.16, 0.8049, 0.1509]]}}, "run_times": {"relaxation_and_ground_state": ["The learned potential PET-OMat, first guess at the structure, which DFT may not use (32 atoms): 8 s on 4 vCPUs (Intel Xeon).", "r²SCAN single point, 41 runs (32 atoms): from 50 s (32 k-points, spin-polarised) to 9.4 min (196 k-points, spin-polarised) on 4 vCPUs, summing to 2.0 h.", "r²SCAN single point, 21 runs (32 atoms, spin-polarised): from 33 s to 2.4 min (both of those: 100 k-points, light settings) on 16 vCPUs, summing to 26 min.", "r²SCAN single point, 10 runs (spin-polarised, light settings): from 4 s (32 atoms, 100 k-points) to 7 s (64 atoms, 50 k-points) on one H100 GPU, summing to 47 s.", "r²SCAN relaxation (32 atoms, 100 k-points, spin-polarised, 7 steps): 8.7 min on 4 vCPUs (Intel Xeon Platinum 8259CL).", "r²SCAN relaxation, 2 runs (32 atoms, 100 k-points, spin-polarised): 88 s (6 steps) and 17 min (14 steps) on 16 vCPUs (Intel Xeon).", "r²SCAN single point, 4 runs (32 atoms, 100 k-points, spin-polarised, light settings): 37 to 82 min each on 4 vCPUs (Intel Xeon), summing to 3.9 h.", "r²SCAN single point with band energies (32 atoms, 196 k-points, bands at 69 k-points, spin-polarised): 2.1 min on 16 vCPUs (AMD EPYC).", "Together these used 37 vCPU-hours and 47 s of an H100."]}}